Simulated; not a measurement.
{"formula": "Y4Ti3GeO14", "space_group": "R-3m", "property": "point defect", "of": {"defect": "V on Ti's site"}, "method": {"name": "HSE06 supercell at one k-point, with the atoms held where r²SCAN left them after a search in PBEsol, and corrected for its size", "program": "VASP 6.6.1, with our DFT code for the band gap and the permittivities, and pydefect 0.10.1 for the correction", "known_error": "Twelve levels of V to Ni in five semiconductors, none an oxide or halide, lay 0.2 eV too near the valence band on average and up to 0.75."}, "notes": ["Charges from +1 to −3 were calculated, in a supercell of 88 atoms whose images lie 10.1 Å apart. There, at one mean-value k-point, away from Γ, VASP relaxed 23 defect structures with PBEsol, and then, with r²SCAN, the best at each charge that the defect held. A relaxation stops, often at its first step in the second functional, once it is predicted to gain under 4 meV more in the first or 8 meV in the second, and that gain is counted. One that runs out of steps may have up to 50 meV left. The size correction (after Kumagai and Oba) uses a static permittivity of 42 to 103 by axis.", "Where V has a partly filled d or f shell, its levels are less sure, since its structures and spins come from semilocal functionals, and a hybrid too can misplace such a shell.", "Only the nearest neighbours are listed, so longer bonds may be left out.", "In such a compound of Ti, HSE06's gap may be too wide as well as too narrow, and the levels' depths err with it.", "The remaining notes are on the crystal's structure and ground state.", "In a wide-gap oxide of Ti, V, Nb, Ta, Mo or W, the gap in r²SCAN is typically 0 to 15% below the measured edge of absorption, by our tests."], "structure": {"cell": {"a": 7.116, "c": 17.373}, "sites": [["Y", "3a", 0, 0, 0], ["Y", "9d", 0.5, 0, 0.5], ["Ti", "9e", 0.5, 0, 0], ["Ge", "3b", 0, 0, 0.5], ["O", "6c", 0, 0, 0.1255], ["O", "18h", 0.132, 0.868, 0.4435], ["O", "18h", 0.1362, 0.8638, 0.6949]], "relaxed_in": "r²SCAN", "starting_structure": "a guess, made by putting other elements into another crystal's structure, and relaxing or resizing it with learned potentials"}, "values": {"host_band_gap_eV": 4.49, "stable_charges": [1, 0, -1], "transition_levels": [{"charges": "+1/0", "above_valence_band_eV": 1.75, "below_conduction_band_eV": 2.74}, {"charges": "0/-1", "above_valence_band_eV": 2.78, "below_conduction_band_eV": 1.71}]}, "ground_state": {"method": "r²SCAN", "program": "our DFT code", "energy_above_hull_meV_per_atom": 6, "magnetic_order": "none"}, "notes_on_the_results": {"notes": ["VASP then ran HSE06 on three of the defect's structures and on the perfect cell, with the atoms held. Those are the states that were stable in r²SCAN or might become so, with any other spin that lay lowest in PBEsol but that neither of the two could hold, and the hybrid hasn't tested any other charge. The valence-band top is the perfect cell's highest level, moved by r²SCAN's step from its k-point to the true top, and the gap of 4.5 eV is HSE06's by our DFT code.", "As the Fermi level rises through the gap, the defect's charge goes from +1 to 0, then −1. (+1/0) lies 1.75 eV above the valence-band top and 2.74 eV below the conduction-band bottom. (0/−1) lies 2.78 eV above the valence-band top and 1.71 eV below the conduction-band bottom.", "Counting from the valence-band top, the study from r²SCAN's energies, in the same gap, has (+1/0) at 2.35 eV; (0/−1) at 3.15 eV.", "At a charge of +1, it has 6 O at 1.84 to 1.92 Å, where Ti had 6 O at 1.96 Å. At a charge of 0, with one unpaired electron and 94% of the atoms' spin on one V, it has 6 O at 1.91 to 1.96 Å, where Ti had 6 O at 1.96 Å. At a charge of −1, with two unpaired electrons and 95% of the atoms' spin on one V, it has 6 O at 1.98 to 2.02 Å, where Ti had 6 O at 1.96 Å."]}, "run_times": {"this_property": ["Our DFT code, r²SCAN single point (22 atoms, 50 k-points): 5 s on 4 vCPUs (AMD EPYC).", "Our DFT code, HSE06 single point with band energies (22 atoms, 3×3×3 k-mesh, bands at 2 k-points): 47 s on 16 vCPUs (AMD EPYC).", "Our DFT code, r²SCAN single point with band energies (22 atoms, 4×4×4 k-mesh, bands at 4 k-points): 7 s on 4 vCPUs (AMD EPYC).", "Our DFT code, r²SCAN DFPT Γ-point phonons, permittivity and Born charges with their ground state (22 atoms, 50 k-points, further k-points of its own for the field's response): 40 s on 16 vCPUs (AMD EPYC).", "pydefect, finite-size charge corrections, 24 runs: 2 to 3 s each on 4 vCPUs, summing to 55 s.", "Its runs, timed or not, include those on the perfect crystal, and the semilocal search for the defect's structures."]}}